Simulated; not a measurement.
{"formula": "Mg2Au3Zn", "space_group": "P4/mmm", "property": "surface energy and work function", "of": {"face": "(1 0 0)", "termination": "half a plane of Mg2Zn, with 3 Au at 1.62 Å beneath it as cut"}, "method": {"name": "r²SCAN on a slab", "program": "dft", "known_error": "In our r²SCAN tests, work functions were 0.2 eV too low on average and up to 0.7 (37 faces of 16 crystals), and five elements' mean surface energies within 21% of measurement; compounds' are untested."}, "notes": ["The surface stress is rough: in our test on one face of a metal, it went from 0.8 to 1.9 N/m with the mesh and the thickness.", "The cut leaves half of one plane on each side, and a face that ends in a whole plane can have very different values.", "The cut breaks 25.6 Mg–Au (2.82 to 2.83 Å), 12.8 Au–Zn (2.74 Å), 12.8 Mg–Mg (3.23 Å) and 9.6 Au–Au (3.23 Å) bonds per nm², for the two new faces together.", "The slab is bare and stoichiometric. A learned potential (PET-OMat) chose its cut and starting positions, from which r²SCAN relaxed it. A reconstruction may have been missed, and no other thickness was tried.", "The values leave out spin–orbit coupling."], "values": {"surface_energy_J_per_m2": 1.22, "work_function_eV": 3.59, "tensile_surface_stress_averaged_over_directions_N_per_m": 1.4, "outer_atoms_move_out_from_slab_middle_A": {"Mg": -0.2, "Zn": -0.35}}, "structure": {"cell": {"a": 3.234, "c": 9.658}, "sites": [["Mg", "2g", 0, 0, 0.1722], ["Au", "1c", 0.5, 0.5, 0], ["Au", "2h", 0.5, 0.5, 0.3436], ["Zn", "1b", 0, 0, 0.5]], "relaxed_in": "r²SCAN", "starting_structure": "a calculated one from the Alexandria database", "slab": {"atoms": 60, "thickness_A": 16.2, "surface_cell": {"a": 6.47, "b": 9.66, "gamma": 90.0}}}, "ground_state": {"method": "r²SCAN", "program": "dft", "energy_above_hull_meV_per_atom": 3, "magnetic_order": "none"}, "notes_on_the_results": {"notes": ["Another cut of this face gives 1.24 J/m², as the mean of its two sides.", "Another cut of this face gives 1.21 J/m²."]}, "run_times": {"this_property": ["The learned potential PET-OMat, first guess at the structure, which DFT may not use (6 atoms): 8 s on 4 vCPUs (AMD EPYC).", "The learned potential PET-OMat, screening and relaxations of candidate slabs, 3 runs (at most 112 atoms): from 25 s (1 face) to 4.5 min (14 faces) on 16 vCPUs (AMD EPYC), summing to 5.8 min.", "r²SCAN relaxation in a fixed cell, 6 runs (cell with vacuum): from 10 s (24 atoms, 64 k-points, 4 steps) to 1.7 min (60 atoms, 24 k-points, 6 steps) on 16 vCPUs, summing to 6.2 min.", "r²SCAN single point, 7 runs: from 21 s (12 atoms, 1,008 k-points) to 3.0 min (60 atoms, 54 k-points, cell with vacuum) on 16 vCPUs (Intel Xeon), summing to 8.7 min.", "r²SCAN single point, 4 runs: from 27 s (6 atoms, 2,023 k-points) to 85 s (6 atoms, 2,088 k-points) on 4 vCPUs (Intel Xeon), summing to 3.7 min.", "Together these used 5.8 vCPU-hours.", "These runs were for 6 cuts of its faces together."]}}